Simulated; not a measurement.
{"material": "amorphous P₀.₉Nb₀.₁O₂.₅ on monolayer MoSe₂", "family": "amorphous insulators on monolayer channels", "design": {"channel": "MoSe2", "host": "P", "guest": "Nb", "share": 0.1, "nitrogen": 0}, "what": "one cell of amorphous P₀.₉Nb₀.₁O₂.₅", "formula": "Nb3O75P27", "method": "Quenched from the melt with the learned potential PET-MAD, which also gave the vibrations, and relaxed with its cell in r²SCAN (our DFT code). The gap with vibrations is from one snapshot, so its difference from the gap at rest is noisy. A gap is at Γ. It passes over one filled level for every 20 anions, and up to as many empty ones that are spread over fewer than ten atoms. The optical permittivity is from r²SCAN in VASP.", "check_against_measurements": {"summary": "This method failed its check, against 20 barriers for holes by photoemission on MoS₂ and WS₂ of one or more layers. A change of insulator was 1.31 eV off (root mean square), where 0.5 was allowed and predicting no change gives 1.28. The values were 1.0 eV off, and the worst, one each of TiO₂ and ZnO, 2.5 eV. Three changes of channel on silica were 0.95 eV off, against 0.57. Six conduction edges by internal photoemission were from 0.4 eV too low to 1.4 eV too high. These figures are from before hydrogen was tethered to the anions in the melt. The channel's gap, which the barrier for electrons subtracts, is unchecked, as are the density, the permittivity and the bonds.", "properties": {}}, "caveats": ["By our own rule, a cell is partly crystallised if its cations' strongest Bragg peak is over half a perfect crystal's. Glassy ones have 0.15 to 0.4 of it, and some lie between.", "The hybrid's gaps of these glasses can miss those of real films by about 2 eV either way. Silica's is 9.9 eV against a measured 8.9 (Afanas'ev and Stesmans, 2000)."], "quench_ps": 13.8, "partly_crystallised": false, "density_g_cm3": 1.926, "optical_permittivity_zz": 2.017, "gap_ev": {"r2scan": 3.757, "hse06": 4.857, "dielectric_dependent_pbe0": 7.967, "dielectric_dependent_pbe0_with_vibrations": 7.752}, "cations": {"Nb": {"anions_around": 6.0, "median_bond_angstrom": 1.989}, "P": {"anions_around": 4.0, "median_bond_angstrom": 1.58}}, "largest_force_left_ev_angstrom": 0.057, "structure_from_learned_potential": {"lattice_angstrom": [[12.96, 0.0, 0.0], [0.0, 12.96, 0.0], [0.0, 0.0, 12.96]], "sites_fractional": [["O", 0.5901, 0.5503, 0.1258], ["O", 0.7369, 0.8234, 0.0139], ["O", 0.5255, 0.7376, 0.1441], ["O", 0.5994, 0.8549, 0.8718], ["O", 0.7227, 0.3011, 0.1765], ["O", 0.6581, 0.5905, 0.9414], ["P", 0.3724, 0.4728, 0.6533], ["P", 0.3272, 0.4314, 0.434], ["P", 0.9913, 0.1548, 0.1999], ["P", 0.3775, 0.0039, 0.3578], ["P", 0.4802, 0.8102, 0.4144], ["P", 0.143, 0.0661, 0.0777], ["P", 0.9817, 0.7562, 0.5842], ["O", 0.1623, 0.1964, 0.3768], ["O", 0.0126, 0.1606, 0.4649], ["O", 0.2234, 0.9249, 0.7041], ["P", 0.3363, 0.0473, 0.9748], ["O", 0.7794, 0.5578, 0.0971], ["O", 0.3685, 0.5903, 0.63], ["P", 0.6895, 0.898, 0.9463], ["O", 0.0042, 0.8022, 0.2923], ["O", 0.6168, 0.8959, 0.6797], ["O", 0.069, 0.963, 0.3769], ["Nb", 0.1374, 0.0696, 0.4563], ["O", 0.4303, 0.1037, 0.9558], ["O", 0.5063, 0.8106, 0.5347], ["O", 0.2873, 0.0061, 0.8698], ["O", 0.5311, 0.6042, 0.295], ["O", 0.0254, 0.6101, 0.3371], ["O", 0.2904, 0.8141, 0.1855], ["O", 0.7097, 0.8747, 0.4952], ["P", 0.9113, 0.2346, 0.9958], ["O", 0.9252, 0.2086, 0.1148], ["P", 0.189, 0.948, 0.8233], ["O", 0.565, 0.8205, 0.3436], ["O", 0.9942, 0.644, 0.5439], ["O", 0.145, 0.8677, 0.8856], ["O", 0.2587, 0.6734, 0.781], ["P", 0.2963, 0.9215, 0.1592], ["O", 0.868, 0.7947, 0.5741], ["O", 0.4175, 0.7047, 0.411], ["O", 0.2465, 0.1131, 0.0288], ["O", 0.4298, 0.9614, 0.6365], ["P", 0.4938, 0.3532, 0.7989], ["O", 0.3327, 0.6036, 0.2589], ["O", 0.191, 0.6959, 0.4356], ["O", 0.1693, 0.592, 0.6181], ["P", 0.415, 0.6092, 0.3336], ["O", 0.9553, 0.0538, 0.2307], ["O", 0.1868, 0.9802, 0.1533], ["Nb", 0.7052, 0.103, 0.9246], ["O", 0.108, 0.1552, 0.154], ["O", 0.0369, 0.8148, 0.4848], ["P", 0.5015, 0.8757, 0.6375], ["O", 0.799, 0.5105, 0.289], ["O", 0.6169, 0.3438, 0.7957], ["O", 0.6343, 0.9972, 0.9998], ["O", 0.6966, 0.6732, 0.2257], ["O", 0.4914, 0.785, 0.7249], ["O", 0.361, 0.4046, 0.5578], ["P", 0.6742, 0.5363, 0.0374], ["O", 0.266, 0.026, 0.3985], ["O", 0.6655, 0.414, 0.0211], ["O", 0.4598, 0.0744, 0.3827], ["O", 0.0743, 0.6794, 0.1574], ["O", 0.4355, 0.3702, 0.8918], ["P", 0.5804, 0.6541, 0.1931], ["P", 0.0053, 0.6833, 0.2446], ["P", 0.6106, 0.8004, 0.7623], ["O", 0.3614, 0.9931, 0.2345], ["O", 0.3373, 0.338, 0.3745], ["O", 0.8131, 0.7244, 0.401], ["P", 0.7185, 0.3144, 0.066], ["O", 0.0688, 0.99, 0.5834], ["O", 0.278, 0.4742, 0.7275], ["P", 0.6119, 0.2379, 0.7241], ["O", 0.2147, 0.0958, 0.5948], ["P", 0.1539, 0.0167, 0.6589], ["O", 0.3873, 0.8886, 0.4014], ["O", 0.6575, 0.2425, 0.6229], ["O", 0.8867, 0.6717, 0.2099], ["P", 0.9945, 0.8709, 0.3891], ["O", 0.4863, 0.2456, 0.7358], ["O", 0.0036, 0.2608, 0.9394], ["P", 0.054, 0.2514, 0.395], ["O", 0.0331, 0.7852, 0.6794], ["O", 0.4144, 0.5176, 0.4168], ["O", 0.8448, 0.142, 0.9519], ["O", 0.757, 0.9681, 0.8722], ["O", 0.2235, 0.4852, 0.4452], ["O", 0.0655, 0.0343, 0.0039], ["P", 0.7928, 0.5956, 0.2176], ["O", 0.6836, 0.7171, 0.7539], ["O", 0.0491, 0.3572, 0.4313], ["O", 0.647, 0.1489, 0.7969], ["P", 0.2525, 0.6014, 0.6965], ["P", 0.8005, 0.8154, 0.467], ["Nb", 0.1146, 0.5949, 0.4612], ["O", 0.6659, 0.2237, 0.0036], ["O", 0.8284, 0.324, 0.0066], ["O", 0.4722, 0.4391, 0.7093], ["O", 0.9979, 0.2423, 0.2836], ["O", 0.345, 0.9493, 0.0482], ["O", 0.885, 0.9062, 0.4112], ["O", 0.1207, 0.0452, 0.774]]}, "structure_after_r2scan": {"lattice_angstrom": [[12.979, -0.195, -1.067], [-0.195, 12.473, -0.419], [-1.067, -0.419, 12.437]], "sites_fractional": [["O", 0.5501, 0.5505, 0.1096], ["O", 0.7617, 0.8348, 0.0765], ["O", 0.5528, 0.7592, 0.1244], ["O", 0.6503, 0.7925, 0.8893], ["O", 0.6435, 0.2477, 0.1615], ["O", 0.5896, 0.5582, 0.9132], ["P", 0.4127, 0.3948, 0.5435], ["P", 0.3004, 0.4564, 0.3367], ["P", 0.0103, 0.2152, 0.2362], ["P", 0.3333, 0.0562, 0.4183], ["P", 0.459, 0.8584, 0.4185], ["P", 0.1368, 0.1494, 0.0877], ["P", 0.0085, 0.7498, 0.6204], ["O", 0.156, 0.2413, 0.4341], ["O", 0.9936, 0.2079, 0.4852], ["O", 0.2317, 0.9813, 0.7348], ["P", 0.3386, 0.1587, 0.0222], ["O", 0.7322, 0.5426, 0.0782], ["O", 0.4154, 0.5104, 0.6006], ["P", 0.7152, 0.8784, 0.9763], ["O", 0.9766, 0.7802, 0.3068], ["O", 0.6453, 0.8604, 0.7015], ["O", 0.9979, 0.9608, 0.3957], ["Nb", 0.0867, 0.0894, 0.4582], ["O", 0.4241, 0.2343, 0.0242], ["O", 0.4949, 0.8174, 0.5368], ["O", 0.3002, 0.102, 0.9029], ["O", 0.5143, 0.6443, 0.2796], ["O", 0.0237, 0.5928, 0.3619], ["O", 0.3002, 0.893, 0.1863], ["O", 0.6986, 0.7558, 0.5084], ["P", 0.8786, 0.2651, 0.0341], ["O", 0.9099, 0.2109, 0.1507], ["P", 0.2067, 0.0178, 0.8549], ["O", 0.5362, 0.8974, 0.3587], ["O", 0.0407, 0.6342, 0.5955], ["O", 0.1825, 0.9431, 0.9308], ["O", 0.3624, 0.4716, 0.7933], ["P", 0.2979, 0.0078, 0.1838], ["O", 0.8863, 0.7529, 0.6061], ["O", 0.3894, 0.7568, 0.3655], ["O", 0.2347, 0.2081, 0.0545], ["O", 0.4619, 0.9412, 0.6996], ["P", 0.5881, 0.3007, 0.6715], ["O", 0.3266, 0.6581, 0.1745], ["O", 0.2104, 0.6836, 0.4855], ["O", 0.2249, 0.5189, 0.6288], ["P", 0.3922, 0.6582, 0.2792], ["O", 0.0217, 0.1134, 0.2924], ["O", 0.1846, 0.0561, 0.1576], ["Nb", 0.7132, 0.0769, 0.9058], ["O", 0.1068, 0.2352, 0.178], ["O", 0.0328, 0.8038, 0.5084], ["P", 0.5205, 0.8533, 0.6614], ["O", 0.7728, 0.4613, 0.2622], ["O", 0.6716, 0.229, 0.6207], ["O", 0.6384, 0.9774, 0.9814], ["O", 0.6917, 0.6497, 0.2385], ["O", 0.5184, 0.7406, 0.7194], ["O", 0.3852, 0.3867, 0.4203], ["P", 0.6165, 0.514, 0.0173], ["O", 0.2126, 0.0366, 0.4154], ["O", 0.6014, 0.3863, 0.0145], ["O", 0.3841, 0.1443, 0.4907], ["O", 0.0603, 0.6564, 0.1805], ["O", 0.6201, 0.3809, 0.7596], ["P", 0.5746, 0.6633, 0.181], ["P", 0.9931, 0.6566, 0.2614], ["P", 0.6434, 0.7498, 0.7658], ["O", 0.3448, 0.0747, 0.295], ["O", 0.2852, 0.3997, 0.2303], ["O", 0.839, 0.6428, 0.4265], ["P", 0.659, 0.2845, 0.0581], ["O", 0.0563, 0.0087, 0.5929], ["O", 0.3319, 0.3494, 0.6093], ["P", 0.6139, 0.1173, 0.6457], ["O", 0.1899, 0.1409, 0.6103], ["P", 0.1465, 0.0587, 0.6758], ["O", 0.3702, 0.9391, 0.4405], ["O", 0.5898, 0.0348, 0.5581], ["O", 0.8746, 0.6257, 0.2087], ["P", 0.9607, 0.8468, 0.411], ["O", 0.5265, 0.1911, 0.6906], ["O", 0.9604, 0.3324, 0.0063], ["P", 0.0574, 0.3025, 0.4458], ["O", 0.0631, 0.8122, 0.7161], ["O", 0.3705, 0.5652, 0.3547], ["O", 0.8374, 0.1622, 0.9592], ["O", 0.789, 0.9435, 0.911], ["O", 0.2125, 0.4735, 0.4003], ["O", 0.0508, 0.1162, 0.0023], ["P", 0.7712, 0.5608, 0.2091], ["O", 0.7103, 0.6641, 0.7446], ["O", 0.0555, 0.4078, 0.5038], ["O", 0.6809, 0.0839, 0.7532], ["P", 0.3248, 0.4731, 0.6782], ["P", 0.8034, 0.7333, 0.4902], ["Nb", 0.1309, 0.5759, 0.4936], ["O", 0.6393, 0.1964, 0.9588], ["O", 0.7779, 0.3239, 0.0525], ["O", 0.52, 0.3424, 0.5636], ["O", 0.0041, 0.3138, 0.3172], ["O", 0.3586, 0.0625, 0.0995], ["O", 0.8485, 0.846, 0.4318], ["O", 0.1179, 0.0949, 0.7917]]}, "run_times": ["r²SCAN and HSE06 on the channel in our DFT code, 2 runs (3 to 12 atoms): 10 to 58 s each on 16 vCPUs (AMD EPYC).", "melt, quench and vibrations of the glass with PET-MAD, 6 runs (105 atoms): 2,076 to 3,043 s each on 4 vCPUs (AMD EPYC).", "r²SCAN relaxation of the glass in our DFT code, 6 runs (105 atoms): 503 to 1,063 s each on 16 vCPUs (AMD EPYC, Intel Xeon).", "levels of the glass in our DFT code, once with HSE06 and twice with dielectric-dependent PBE0, 6 runs (105 atoms): 266 to 417 s each on 16 vCPUs (AMD EPYC, Intel Xeon).", "melt and quench of the film with PET-MAD, 16 runs (145 atoms): 1,840 to 4,997 s each on 4 vCPUs (AMD EPYC).", "relaxation of the sheet on the film with PET-MAD and D3, 16 runs (181 atoms): 551 to 871 s each on 4 vCPUs (AMD EPYC).", "r²SCAN+rVV10 relaxation of the stack in our DFT code, 16 runs (181 atoms): 89 to 230 s each on 16 vCPUs (AMD EPYC, Intel Xeon)."]}